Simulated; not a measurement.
{"formula": "Tl3BiSc2S6", "space_group": "C2/m", "property": "orbital make-up of the electronic states", "method": {"name": "r²SCAN, with Löwdin's projections of the states", "program": "our DFT code", "known_error": "In our tests on 61 crystals, our DFT code and VASP agreed within 0.05 eV on a centre and 1 point on a share nine times in ten, but another choice of orbitals often changes a share by 10 to 60% of itself, and typically moves a centre by 0.1 eV, or by 0.3 for an early metal's d and 0.7 for a metal's p."}, "notes": ["Our DFT code projects the states on free atoms' orbitals, made orthogonal by Löwdin's method, and our own script averages over energy, so counts and shares are approximate.", "A shell's centre is the mean energy of the middle 80% of its filled states, over all its element's atoms, and its marks are the means around their 10% and 90% points. Its count includes its share of the bonds, so a formally empty shell has one too.", "Energies are from the valence-band top, and states are counted down to −17 eV. A shell may have gaps between its marks, so its centre is a mean and needn't be a level. Weight in a distant band can pull a mark far out, and the centre too.", "The shares of the highest filled and the lowest empty state are means over any states that are degenerate with them. Those within 0.3 eV can differ, since a flatter band nearby can outweigh that state.", "The rest of the states lies in shells that aren't named, such as most elements' outer s, or in no orbital, as between the atoms. Most metals' empty p shells aren't projected on, so their neighbours' counts and shares take in part of that weight.", "The d shell of Sc is wide enough to take in part of the neighbours' states, so its weight in the filled states can be too high.", "These states are calculated without spin–orbit coupling, which would split Bi 6p and Tl 6p.", "The remaining notes are on the crystal's structure and ground state.", "Without spin–orbit coupling, the gap in r²SCAN of a compound of Pb, Bi or Po can be far wider than the real one, as it is in PbTe and Bi₂Te₃.", "With spin–orbit coupling a gap in r²SCAN is usually too narrow, so it needn't be nearer the real one than the gap without."], "values": {"filled_shells": {"Tl 6s": {"electrons_per_atom": 1.9, "centre_eV": -4.86, "lower_mark_eV": -6.5, "upper_mark_eV": -1.4}, "Tl 6p": {"electrons_per_atom": 0.9, "centre_eV": null, "lower_mark_eV": null, "upper_mark_eV": -1.9}, "Bi 6s": {"electrons_per_atom": 2.0, "centre_eV": -10.34, "lower_mark_eV": -13.9, "upper_mark_eV": -2.7}, "Bi 6p": {"electrons_per_atom": 2.1, "centre_eV": null, "lower_mark_eV": null, "upper_mark_eV": -2.7}, "Sc 3d": {"electrons_per_atom": 1.6, "centre_eV": null, "lower_mark_eV": null, "upper_mark_eV": -1.3}, "S 3p": {"electrons_per_atom": 4.8, "centre_eV": -2.72, "lower_mark_eV": -4.8, "upper_mark_eV": -1.3}}, "shares_within_0.3_eV_of_the_valence_band_top_percent": {"S 3p": 77, "Tl 6s": 18, "Sc 3d": 2, "Tl 6p": 1, "the rest": 2}, "shares_within_0.3_eV_of_the_conduction_band_bottom_percent": {"Tl 6p": 60, "Bi 6p": 12, "S 3p": 10, "Sc 3d": 5, "Tl 6s": 1, "the rest": 14}, "shares_of_the_highest_filled_state_percent": {"S 3p": 80, "Tl 6s": 18, "the rest": 1}, "shares_of_the_lowest_empty_state_percent": {"Tl 6p": 62, "Bi 6p": 14, "S 3p": 7, "Sc 3d": 3, "the rest": 14}}, "structure": {"cell": {"a": 6.778, "b": 11.721, "c": 7.775, "beta": 106.82}, "sites": [["Tl", "2a", 0, 0, 0], ["Tl", "4g", 0, 0.3376, 0], ["Bi", "2d", 0, 0.5, 0.5], ["Sc", "4h", 0, 0.1667, 0.5], ["S", "4i", 0.2092, 0, 0.6915], ["S", "8j", 0.2423, 0.3226, 0.6954]], "relaxed_in": "r²SCAN", "starting_structure": "a calculated one from the Alexandria database"}, "ground_state": {"method": "r²SCAN", "program": "our DFT code", "energy_above_hull_meV_per_atom": 6, "magnetic_order": "none"}, "notes_on_the_results": {"notes": ["Part of Tl 6p lies far down, among the s bands, which pull its lower mark down to −12.9 eV, and can pull its centre too, which comes out at −5.40 eV, so neither is given as a value.", "Part of Bi 6p lies far down, among the s bands, which pull its lower mark down to −12.7 eV, and can pull its centre too, which comes out at −4.98 eV, so neither is given as a value.", "Part of Sc 3d lies far down, among the s bands, which pull its lower mark down to −9.9 eV, and can pull its centre too, which comes out at −3.13 eV, so neither is given as a value."]}, "run_times": {"this_property": ["Our DFT code, r²SCAN single point with density of states (12 atoms, 100 k-points, 800-point k-mesh for the density of states): 20 s on 16 vCPUs (AMD EPYC)."]}}